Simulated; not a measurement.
{"formula": "CsAuCl3", "space_group": "I4/mmm", "property": "relaxed structure and ground state", "method": {"name": "RPBE", "program": "dft", "in_general": "The crystal is relaxed with density functional theory in a plane-wave PAW code, using RPBE, a GGA functional, with spin. DFT starts from a learned potential's guess (PET-MAD or PET-OMat) where that lies near the starting structure, and from the starting structure too where the guess goes far. A few collinear magnetic orders are tried wherever a moment survives, and the relaxation keeps the starting symmetry unless such an order lowers it. All this is at 0 K, for perfectly ordered crystals, without zero-point energy, spin–orbit coupling, a Hubbard U or long-range dispersion forces."}, "structure": {"cell": {"a": 8.106, "c": 11.952}, "sites": [["Cs", "4d", 0, 0.5, 0.25], ["Au", "2a", 0, 0, 0], ["Au", "2b", 0, 0, 0.5], ["Cl", "4e", 0, 0, 0.1935], ["Cl", "8h", 0.2951, 0.2951, 0]], "relaxed_in": "RPBE", "starting_structure": "a measured one from the Crystallography Open Database", "before_relaxation": {"space_group": "I4/mmm", "cell": {"a": 7.49, "c": 10.87}, "sites": [["Cs", "4d", 0, 0.5, 0.25], ["Au", "2a", 0, 0, 0], ["Au", "2b", 0, 0, 0.5], ["Cl", "4e", 0, 0, 0.212], ["Cl", "8h", 0.272, 0.272, 0]]}}, "values": {"volume_Å3_per_atom": 39.27, "density_g_per_cm3": 3.69, "formation_energy_eV_per_atom": -1.072, "band_gap_eV": 1.26, "least_direct_gap_eV": 1.26, "magnetic_order": "none"}, "measured": ["Measured at an unlisted temperature: a = 7.490 Å and c = 10.870 Å (Elliott and Pauling, Journal of the American Chemical Society, 1938; COD 1010201). Cells that old were often given in kX units, and so may be 0.2% too short. The relaxed volume is 28.8% larger. In the measured cell, the relaxed fractional coordinates put every atom within 0.25 Å of its measured place."], "notes_on_the_results": {"notes": ["Relaxed CsAuCl₃: space group I4/mmm, 10 atoms in the primitive cell, 39.27 Å³ per atom, 3.69 g/cm³", "Neighbours: Cs has 12 Cl (4 at 4.11 and 8 at 4.17 Å) [distorted CsCl₁₂ cuboctahedron]. Au1 has 2 Cl at 2.31 Å (180° apart) [4 more Cl at 3.38 Å]. Au2 has 4 Cl at 2.35 Å [AuCl₄ square]. Cl1 has 1 Au at 2.31 Å and 4 Cs at 4.11 Å. Cl2 has 1 Au at 2.35 Å and 4 Cs at 4.17 Å.", "Formation energy: −1.072 eV per atom, from bcc Cs (space group Im-3m), fcc Au (space group Fm-3m) and Cl₂ molecules.", "Magnetism: no moments survive from a start with parallel spins.", "Band gap (RPBE): 1.26 eV, direct, at a point near k = (0.49, 0, 0). The valence bands are as high at the zone-boundary point k = (0, 0, 1), to within 0.01 eV. The conduction bands are as low at the zone-boundary point k = (0.5, 0, 0.5), to within 0.01 eV. Here k is in the reciprocal axes of the conventional cell."]}, "run_times": {"this_calculation": ["RPBE single point (10 atoms, 3×3×3 k-mesh, spin-polarised): 7 s on 4 vCPUs (Intel Xeon).", "RPBE relaxation, 3 runs (10 atoms): from 10 s (75 k-points, 2 steps) to 21 s (75 k-points, 7 steps) on 4 vCPUs (Intel Xeon), summing to 43 s.", "RPBE single point with band energies, 3 runs (10 atoms, 3×3×3 k-mesh): from 9 s to 18 s (both of those: bands at 37 k-points) on 4 vCPUs, summing to 36 s.", "Together these used 5.7 vCPU-minutes."]}}